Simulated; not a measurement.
{"formula": "Cs2EuBr2Cl2", "space_group": "I4/mmm", "property": "band gap", "method": {"name": "HSE06, without phonons or spin–orbit coupling", "program": "our DFT code", "known_error": "In our tests on three rock-salt chalcogenides of divalent europium, HSE06's gap was 1 to 1.5 eV narrower than the measured one, and we have no test on its other compounds."}, "notes": ["With divalent europium this gap depends on the code: VASP's is usually about 0.3 eV narrower than our DFT code's.", "HSE06 with spin–orbit coupling isn't set up here for magnets.", "The remaining notes are on the crystal's structure and ground state.", "r²SCAN can make the volume of a compound of divalent Eu 5% too small.", "r²SCAN puts europium's filled 4f states too high, so the real gap may be much wider than r²SCAN's.", "r²SCAN+rVV10 can choose the wrong magnetic order, or give one to a crystal that really has none."], "caution": "The crystal's structure or ground state is in some doubt; see the notes after the results.", "structure": {"cell": {"a": 5.543, "c": 18.004}, "sites": [["Cs", "4e", 0, 0, 0.3622], ["Eu", "2a", 0, 0, 0], ["Br", "4e", 0, 0, 0.1656], ["Cl", "4c", 0, 0.5, 0]], "relaxed_in": "r²SCAN+rVV10", "starting_structure": "a guess, made by putting other elements into another crystal's structure, and relaxing or resizing it with learned potentials"}, "values": {"band_gap_eV": 3.01, "gap_type": "direct", "valence_top_at": "Γ", "conduction_bottom_at": "Γ", "least_direct_gap_eV": 3.01, "band_gap_with_spin_orbit_eV": null}, "ground_state": {"method": "r²SCAN+rVV10", "program": "our DFT code", "energy_above_hull_meV_per_atom": 22, "band_gap_eV": 1.09, "magnetic_order": "ferromagnetic", "kind_of_order_is_decided_in_this_method": false}, "notes_on_the_results": {"notes": ["Both edges belong to the majority spin.", "The remaining notes are on the crystal's structure and ground state.", "The magnetic order is undecided, since the lowest states are too close to rank with confidence."]}, "run_times": {"this_property": ["Our DFT code, HSE06 single point with band energies (7 atoms, 32 k-points, bands at 2 k-points, spin-polarised): 25 s on 16 vCPUs (Intel Xeon)."]}}